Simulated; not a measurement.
{"material": "amorphous Ti₄₃Zr₃₀Si₂₇", "nominal_atomic_percent": {"Si": 27.0, "Ti": 43.0, "Zr": 30.0}, "how_its_cells_were_made": "The learned potential PET-MAD-S 1.6 cooled 6 melts of about 100 atoms (starting temperature 2300 to 2600 K) at 25 to 28 K/ps, with its pressure corrected to DFT's, to 45% of their starting temperature, and then to 300 K in a few ps. VASP, in r²SCAN at one k-point, without spin, then relaxed each glass's atoms and volume at 0 K. So fast a quench leaves more disorder than a real glass has, and the composition may really crystallise or unmix.", "cell": "Number 1 of 6. One cell's values scatter about the glass's.", "atoms_in_the_cell": {"Si": 27, "Ti": 43, "Zr": 30}, "structure": {"method": "A learned potential's quench, relaxed in r²SCAN by VASP.", "cubic_cell_side_angstrom": 12.142, "positions_angstrom": {"Si": [[10.84, 9.71, 11.11], [1.61, 1.25, 10.68], [1.47, 11.77, 5.36], [7.35, 6.66, 9.1], [10.22, 2.52, 11.29], [4.28, 6.37, 1.53], [2.54, 8.61, 4.69], [6.48, 9.86, 6.19], [5.56, 9.74, 10.6], [5.51, 1.85, 4.46], [9.54, 2.28, 4.76], [11.28, 1.05, 8.11], [11.22, 5.8, 9.56], [3.77, 12.05, 1.39], [9.06, 4.99, 2.34], [8.08, 5.49, 0.21], [1.94, 3.84, 7.48], [1.89, 9.76, 0.32], [6.96, 9.15, 1.84], [4.89, 0.81, 8.28], [1.39, 4.67, 11.36], [11.71, 8.01, 6.28], [8.03, 0.79, 2.12], [0.81, 2.53, 2.8], [11.92, 6.93, 2.0], [5.4, 1.78, 11.41], [5.66, 5.03, 9.89]], "Ti": [[7.7, 8.66, 4.24], [1.79, 5.97, 9.14], [2.16, 7.97, 2.13], [2.54, 10.57, 3.09], [9.1, 10.52, 2.68], [5.01, 9.09, 3.97], [8.98, 1.49, 9.33], [10.18, 2.46, 2.0], [6.84, 7.12, 6.46], [5.54, 1.7, 1.89], [5.62, 11.22, 2.93], [7.28, 2.29, 6.25], [11.88, 10.89, 7.15], [4.25, 5.21, 7.53], [2.08, 4.17, 4.83], [0.47, 7.48, 11.61], [8.12, 9.75, 11.5], [4.4, 8.17, 6.5], [7.39, 11.92, 7.57], [1.02, 10.63, 10.16], [7.11, 4.64, 7.62], [9.78, 0.28, 6.31], [9.68, 10.85, 9.0], [4.83, 10.38, 8.24], [4.62, 3.92, 2.97], [0.87, 6.65, 4.34], [4.86, 7.39, 8.95], [5.8, 4.54, 5.25], [9.71, 3.16, 7.32], [7.46, 3.13, 3.23], [2.11, 6.7, 6.61], [3.56, 5.96, 11.25], [6.83, 11.96, 10.07], [11.69, 9.63, 1.4], [9.4, 6.83, 7.59], [11.46, 0.35, 10.51], [6.52, 2.62, 9.24], [8.78, 4.5, 9.95], [7.36, 9.14, 8.73], [4.13, 2.67, 6.56], [0.27, 2.63, 0.3], [6.43, 11.62, 0.47], [5.49, 4.28, 0.24]], "Zr": [[2.07, 0.75, 7.99], [12.08, 9.67, 4.22], [3.87, 6.35, 4.26], [9.4, 7.46, 10.6], [6.72, 6.33, 2.73], [2.89, 8.65, 10.17], [11.31, 4.43, 3.69], [11.28, 0.28, 3.58], [7.82, 2.63, 0.13], [7.63, 12.05, 4.64], [10.82, 5.0, 0.13], [9.67, 12.03, 0.22], [3.45, 3.12, 9.75], [6.29, 7.29, 11.61], [2.1, 9.69, 7.26], [4.46, 9.31, 0.96], [11.88, 8.33, 8.86], [3.03, 2.51, 0.62], [4.44, 11.7, 5.71], [8.54, 4.96, 5.22], [12.11, 3.22, 9.41], [3.75, 11.81, 10.78], [11.77, 5.28, 6.81], [0.98, 0.07, 1.01], [2.93, 1.29, 3.73], [9.32, 9.64, 6.26], [10.08, 7.21, 4.21], [9.31, 7.79, 1.37], [1.8, 5.06, 1.87], [0.19, 2.16, 5.87]]}}, "density": {"method": "The volume that VASP's r²SCAN gave after the learned potential's quench.", "known_error": "Against 31 measured amorphous metals it was 3% high on average, and its root-mean-square error in a change was 9%.", "g_per_cm3": 5.15}, "resistivity": {"method": "Calculated by the Kubo–Greenwood formula, in r²SCAN without spin, by our plane-wave PAW DFT code, at 500 eV on a shifted 3×3×3 mesh. The formula's delta function is broadened to a half-width of 0.1 eV at 1/e of its height. The conductivity is averaged over the axes. The structure is VASP's relaxed one, with no thermal motion, so the temperature enters only by the Fermi function. Spin–orbit coupling, localisation beyond the cell, and a real sample's impurities, voids and surfaces are left out.", "known_error": "It narrowly missed our bar on 93 measured amorphous metals with under 40% of Mn, Fe and Co. It was about 10% low on average, and the root-mean-square error of the logarithm was 26% (32% among films), against 53% for one constant. By a split made afterwards, the 71 that are based on transition metals give 21% against 28%, with 83% of clearly different pairs in the right order, where our bar is 85%. All ten that measure over 300 µΩ cm came out at 0.4 to 0.7 of that. Only one of the 93 held nitrogen, and none was a boride or phosphide of an early transition metal.", "at_300_k_microohm_cm": 193.0, "at_other_broadenings_microohm_cm": {"0.05 eV": 194.0, "0.2 eV": 190.0, "0.4 eV": 186.0}, "notes_on_the_results": {"cautions": ["Among the checked alloys that were calculated at 100 to 200 µΩ cm, one constant did as well as this method (22%), so a small difference from another such alloy may not be real."]}}, "density_of_states": {"method": "Our sums over the same levels, in r²SCAN without spin, by our plane-wave PAW DFT code, each broadened by exp(−x²/s²) with s = 0.15 eV, and counting both spins.", "known_error": "It wasn't checked against measurements. A measured Sommerfeld coefficient is larger than the bare one, by the electrons' coupling to vibrations and spins.", "at_the_fermi_level_per_ev_and_atom": 0.96}, "run_times": ["r²SCAN ground state and Kubo–Greenwood sums in our DFT code (100 atoms): 268 s on 16 vCPUs (AMD EPYC)."]}